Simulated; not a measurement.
{"material": "amorphous Sb₂₅Se₄₄S₃₁", "family": "infrared chalcogenide glasses", "design": {"base": "Se", "second": "S", "second_percent": 31, "third": "Sb", "third_percent": 25, "fourth": null, "fourth_percent": 0}, "nominal_atomic_percent": {"S": 31.0, "Sb": 25.0, "Se": 44.0}, "method": "One cell of this glass. A learned potential (a NEP) made a melt of about 100 atoms at 1400 K. The DFT code then cooled it on r²SCAN+rVV10's own forces, from 1200 to 300 K at 14 K/ps under 0.3 GPa, at Γ, with large-core PAW datasets, a cutoff of 300 eV, a smearing of 0.15 eV, steps of 7 fs and a loose convergence of the electrons. It then relaxed the atoms and the volume at 0 K, with its usual datasets. One cell's values scatter about the glass's. The load was chosen to bring six trial glasses near their measured densities when a learned potential cooled them. So fast a quench leaves more disorder than a real glass has, and the composition may really crystallise or unmix. The DFT code calculated the cells in r²SCAN+rVV10 at Γ, without spin. A cell counts as relaxed if no force is over 0.15 eV/Å. A learned potential proposes how the ions follow a strain or a field, and directions in which it slides are pinned. That can leave one cell's modulus a fifth too high. The moduli are Voigt's averages, an upper bound. Neighbours are counted within 0.4 Å of the sum of their covalent radii but not across four-membered rings, and their means are over the atoms. The mean bond length averages each kind of bond's median. The formation energy is from the elements' crystals, in the same build and at the same cutoff but on their own k-meshes, with no correction. The electrons' responses are plain r²SCAN's. ε∞ and the Born charges are by perturbation theory, on a shifted 2×2×2 mesh. The spectrum is the DFT code's, of independent electrons on a 2×2×2 mesh, with the empty bands raised by HSE06's shift. Tauc's line is fitted where α is 100,000 to 400,000 per cm. The index is at 1550 nm, from that spectrum alone. The index leaves out the defects' absorption, below the Tauc gap or under 0.25 eV in r²SCAN. From that cut up to the foot of the range of Tauc's fit, or to 0.2 eV above the cut if that is higher, ε₂ is capped by a curve of Tauc's form, (1 − cut/E)², which is scaled to meet the spectrum there, so that ε₂ falls to zero with no step. That shape is a choice. The cut, and the share of ε₂ that the cap keeps, are the whole glass's. A nearly gapless cell's index can be a fifth from the others'. In plain r²SCAN this cell's gap is 1.30 eV at Γ, but 1.23 eV on the spectrum's mesh, so a gap at Γ overstates its band gap.", "check_against_measurements": "None of these values has been checked against measurements.", "atoms_in_the_cell": {"S": 30, "Sb": 24, "Se": 43}, "density_g_per_cm3": 4.162, "youngs_modulus_gpa": null, "mean_coordination": 2.247, "mean_bond_length_angstrom": 2.455, "formation_energy_ev_per_atom": -0.079, "static_dielectric_constant": 12.68, "refractive_index": 2.712, "tauc_gap_ev": 1.683, "bulk_modulus_gpa": null, "shear_modulus_gpa": null, "electronic_dielectric_constant": 7.476, "hse06_gap_between_levels_at_gamma_ev": 1.747, "failures": [], "structure_relaxed_by_dft": {"cubic_cell_side_angstrom": 14.267, "positions_angstrom": {"S": [[11.65, 1.576, 9.926], [5.13, 12.663, 11.376], [7.62, 13.83, 6.735], [0.113, 6.297, 2.2], [11.052, 12.959, 7.557], [4.041, 3.452, 10.355], [5.915, 2.714, 9.776], [9.957, 0.704, 2.133], [2.141, 12.244, 9.668], [1.579, 1.359, 2.032], [13.154, 4.106, 7.896], [8.598, 10.202, 7.005], [14.115, 10.905, 7.119], [2.082, 3.261, 2.639], [5.617, 11.138, 12.64], [13.849, 10.221, 10.697], [13.558, 12.972, 4.966], [7.609, 12.766, 0.905], [11.78, 3.336, 4.155], [10.819, 4.369, 12.148], [7.422, 4.322, 12.426], [2.8, 7.425, 4.282], [1.329, 7.181, 7.419], [9.0, 9.786, 10.224], [0.991, 11.958, 1.844], [5.763, 4.369, 6.357], [3.143, 0.526, 1.041], [14.217, 13.107, 12.671], [8.018, 8.085, 9.651], [7.987, 2.495, 4.239]], "Sb": [[6.758, 9.27, 5.687], [10.97, 3.781, 9.001], [0.9, 6.091, 5.212], [13.501, 12.654, 10.356], [6.052, 12.611, 8.215], [13.435, 1.735, 7.436], [1.929, 9.877, 13.183], [7.99, 2.083, 1.679], [9.374, 12.283, 5.895], [0.789, 8.73, 2.176], [9.734, 0.297, 8.931], [10.597, 13.459, 13.391], [10.509, 9.124, 12.112], [2.092, 13.764, 7.709], [1.865, 5.109, 0.896], [10.249, 1.396, 4.553], [10.877, 2.881, 14.057], [1.315, 9.989, 8.956], [7.475, 5.075, 4.773], [12.88, 12.296, 1.482], [12.518, 6.042, 12.827], [1.622, 12.865, 4.085], [3.453, 6.679, 8.503], [4.404, 3.285, 4.536]], "Se": [[7.238, 4.412, 10.237], [10.848, 12.487, 11.015], [10.72, 6.49, 5.964], [4.48, 3.178, 13.986], [2.82, 7.563, 12.401], [10.65, 5.231, 3.965], [7.048, 13.447, 10.49], [12.827, 0.006, 3.322], [10.152, 10.105, 1.374], [9.168, 4.332, 1.133], [13.872, 9.202, 14.097], [0.082, 3.459, 14.0], [8.341, 8.308, 3.774], [4.15, 10.653, 3.595], [4.596, 9.067, 8.787], [6.851, 7.658, 2.006], [9.083, 1.298, 12.924], [8.313, 11.255, 2.367], [2.605, 3.508, 6.418], [3.325, 2.258, 11.976], [1.0, 1.281, 9.223], [2.346, 10.586, 5.159], [5.936, 11.606, 4.842], [8.626, 5.816, 6.929], [11.764, 7.343, 10.705], [5.565, 12.072, 0.395], [7.393, 8.724, 0.002], [1.7, 7.035, 10.384], [8.908, 7.317, 13.094], [4.491, 0.442, 7.943], [13.293, 8.017, 4.929], [3.827, 5.871, 3.099], [9.469, 2.406, 7.332], [0.992, 2.013, 5.544], [11.811, 10.49, 3.006], [4.986, 0.621, 2.426], [0.27, 4.647, 11.97], [5.976, 8.176, 10.51], [4.475, 0.525, 4.695], [12.933, 0.509, 13.338], [3.135, 8.843, 1.011], [5.48, 5.101, 13.213], [12.741, 9.191, 6.896]]}}, "notes_on_the_results": {"why_null": "Values of youngs_modulus_gpa, bulk_modulus_gpa and shear_modulus_gpa that aren't known to be sound are left out."}, "run_times": ["melt and quench on a learned NEP in LAMMPS, and an anneal on PET-MAD-S 1.6, of which only 4 hot melts are used here, 6 runs (97 to 103 atoms): 915 to 1,044 s each on 4 vCPUs (AMD EPYC, Intel Xeon).", "r²SCAN+rVV10 dynamics in the DFT code, for one of a quench's four stages, 16 runs (97 to 103 atoms): 238 to 425 s each on one H100.", "r²SCAN+rVV10 relaxation, 4 runs (97 to 103 atoms): 343 to 368 s each on 8 vCPUs (Intel Xeon).", "r²SCAN optical spectrum and HSE06 levels in the DFT code, 4 runs (97 to 103 atoms): 138 to 670 s each on 16 vCPUs (AMD EPYC, Intel Xeon).", "r²SCAN+rVV10 elastic constants in the DFT code, with the ions' moves proposed by the learned potential PET-MAD-S 1.6, 4 runs (97 to 103 atoms): 244 to 419 s each on 16 vCPUs (AMD EPYC, Intel Xeon).", "r²SCAN response to a field in the DFT code, 4 runs (97 to 103 atoms): 18 to 25 s each on one H100.", "r²SCAN+rVV10 force constants in the DFT code, along moves proposed by the learned potential PET-MAD-S 1.6, 4 runs (97 to 103 atoms): 181 to 238 s each on 16 vCPUs (AMD EPYC)."]}